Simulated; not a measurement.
{"material": "Cu(111) on B-ended W₂B(001) (CuAl₂ structure)", "family": "metal films on borides", "design": {"metal": "Cu(111)", "substrate": "W2B(001):B"}, "interface": "Cu(111) on B-ended W₂B(001) (CuAl₂ structure)", "metal_structure": "fcc", "model": "A clean film on a clean face, at 0 K. It is strained to a common cell with at least six of its atoms to a layer, and never to a smaller one or a multiple of that, even where the two lattices match, so it usually meets the face at many different sites. The work of adhesion is the work to part them, or twice the metal's surface energy if that is less. The contact angle follows from it by the Young–Dupré equation.", "method": "r²SCAN+rVV10 with PAW at 450 eV, in the DFT code. The learned potential PET-MAD searched for the face's reconstruction and the film's placing, and DFT relaxed the lowest that it found, with the ceramic's lower half held and the film's outer layers rigid. There is no dipole correction. Each material's crystal and surface energy, and an insulator's band edges, were calculated once beforehand, and aren't among this design's timed runs.", "check_against_measurements": {"summary": "The work of adhesion was compared with published wetting, mostly read at second hand (Samsonov 1973, Passerone 2006 and 2007, and others). Nearly all is of liquid drops, whose works were divided by 0.78, the median ratio of the liquids' measured tensions to the calculated surface energies. On 18 pairs, changes were 1.21 J/m² off, against 1.36 for predicting none. All 18 were calculated to wet fully, though 13 were measured at over 90°, perhaps on oxidised faces. Each value is then twice the metal's surface energy, whatever the substrate. With one disputed pair, Cu on TiB₂, the method is no better than predicting no change. The height is unchecked. Those pairs are all on TiB₂, ZrB₂ and HfB₂, so the other borides are unchecked, as are films of Sb, Bi and compounds.", "properties": {"work of adhesion": {"bar": "missed, with an error in a change of 1.21 J/m² where at most 0.45 was allowed, and 55% of signs right where 80% were needed", "least_change_taken_as_resolved": "1.3 J/m²"}}}, "warnings": ["This face's ending names its highest atoms, or an ionic crystal's highest cation, which needn't make up its whole outer plane."], "work_of_adhesion_J_per_m2": 3.51, "work_to_part_J_per_m2": 3.51, "work_to_part_before_sides_relax_J_per_m2": 3.79, "work_to_part_by_PET_MAD_J_per_m2": 2.89, "given_back_as_sides_relax_J_per_m2": {"film": 0.15, "ceramic": 0.13}, "contact_angle_degrees": 27, "metal_surface_energy_J_per_m2": 1.85, "ceramic_surface_energy_mean_of_both_faces_J_per_m2": 3.58, "first_layer_above_highest_ceramic_atom_angstrom": 1.57, "first_layer_to_nearest_ceramic_atom": {"Cu–W": {"least_angstrom": 2.6, "mean_angstrom": 2.71, "film_atoms": 23, "film_atoms_near_the_least": 22, "near_means_within_angstrom": 0.35}, "Cu–B": {"least_angstrom": 1.96, "mean_angstrom": 2.23, "film_atoms": 23, "film_atoms_near_the_least": 18, "near_means_within_angstrom": 0.35}}, "in_the_top_angstrom_of_a_cell_of_the_bare_face": "2 B and 4 W", "area_angstrom2": 123.2, "film_principal_strains": [0.0336, -0.0557], "angle_as_laid_between_film_shortest_in_plane_bond_and_face_shortest_repeat_degrees": 11.3, "k_mesh": [3, 3, 1], "crystals": ["W₂B is indexed in I4/mcm, with a = 5.551 Å, c = 4.748 Å, as DFT relaxed it. It started from the Crystallography Open Database's entry 1511333, which PET-MAD relaxed first."], "structure_relaxed_by_PET_MAD": {"cell_angstrom": [[11.102, 0.0, 0.0], [0.0, 11.102, 0.0], [0.0, 0.0, 26.746]], "elements": ["W", "W", "W", "W", "W", "W", "W", "W", "W", "W", "W", "W", "W", "W", "W", "W", "B", "B", "B", "B", "B", "B", "B", "B", "W", "W", "W", "W", "W", "W", "W", "W", "W", "W", "W", "W", "W", "W", "W", "W", "B", "B", "B", "B", "B", "B", "B", "B", "W", "W", "W", "W", "W", "W", "W", "W", "W", "W", "W", "W", "W", "W", "W", "W", "B", "B", "B", "B", "B", "B", "B", "B", "W", "W", "W", "W", "W", "W", "W", "W", "W", "W", "W", "W", "W", "W", "W", "W", "B", "B", "B", "B", "B", "B", "B", "B", "Cu", "Cu", "Cu", "Cu", "Cu", "Cu", "Cu", "Cu", "Cu", "Cu", "Cu", "Cu", "Cu", "Cu", "Cu", "Cu", "Cu", "Cu", "Cu", "Cu", "Cu", "Cu", "Cu", "Cu", "Cu", "Cu", "Cu", "Cu", "Cu", "Cu", "Cu", "Cu", "Cu", "Cu", "Cu", "Cu", "Cu", "Cu", "Cu", "Cu", "Cu", "Cu", "Cu", "Cu", "Cu", "Cu", "Cu", "Cu", "Cu", "Cu", "Cu", "Cu", "Cu", "Cu", "Cu", "Cu", "Cu", "Cu", "Cu", "Cu", "Cu", "Cu", "Cu", "Cu", "Cu", "Cu", "Cu", "Cu", "Cu", "Cu", "Cu", "Cu", "Cu", "Cu", "Cu", "Cu", "Cu", "Cu", "Cu", "Cu", "Cu", "Cu", "Cu", "Cu", "Cu", "Cu", "Cu", "Cu", "Cu", "Cu", "Cu", "Cu"], "positions_angstrom": [[4.522, 1.905, 5.502], [4.522, 7.456, 5.502], [10.073, 1.905, 5.502], [10.073, 7.456, 5.502], [1.036, 3.651, 5.5], [1.036, 9.202, 5.5], [6.587, 3.651, 5.5], [6.587, 9.202, 5.5], [1.902, 1.037, 5.5], [1.902, 6.588, 5.5], [7.453, 1.037, 5.5], [7.453, 6.588, 5.5], [3.643, 4.522, 5.502], [3.643, 10.073, 5.502], [9.194, 4.522, 5.502], [9.194, 10.073, 5.502], [2.777, 2.777, 6.728], [2.777, 8.328, 6.728], [8.328, 2.777, 6.728], [8.328, 8.328, 6.728], [0.0, 0.002, 6.361], [0.0, 5.552, 6.361], [5.551, 0.002, 6.361], [5.551, 5.552, 6.361], [1.798, 4.615, 7.799], [1.798, 10.165, 7.799], [7.349, 4.615, 7.799], [7.349, 10.165, 7.799], [3.756, 0.938, 7.797], [3.756, 6.488, 7.797], [9.306, 0.938, 7.797], [9.306, 6.488, 7.797], [4.614, 3.754, 7.798], [4.614, 9.304, 7.798], [10.165, 3.754, 7.798], [10.165, 9.304, 7.798], [0.937, 1.797, 7.798], [0.937, 7.348, 7.798], [6.488, 1.797, 7.798], [6.488, 7.348, 7.798], [0.0, 0.0, 9.002], [0.0, 5.551, 9.002], [5.551, 0.0, 9.002], [5.551, 5.551, 9.002], [2.775, 2.775, 9.002], [2.775, 8.326, 9.002], [8.326, 2.775, 9.002], [8.326, 8.326, 9.002], [4.592, 1.849, 10.216], [4.608, 7.381, 10.167], [10.15, 1.837, 10.229], [10.157, 7.39, 10.208], [0.948, 3.714, 10.226], [0.94, 9.264, 10.206], [6.504, 3.702, 10.213], [6.491, 9.273, 10.167], [1.82, 0.952, 10.229], [1.838, 6.485, 10.208], [7.389, 0.969, 10.21], [7.407, 6.488, 10.172], [3.713, 4.587, 10.212], [3.694, 10.169, 10.174], [9.28, 4.604, 10.229], [9.264, 10.172, 10.212], [2.764, 2.77, 11.468], [2.79, 8.304, 11.367], [8.334, 2.78, 11.467], [8.308, 8.348, 11.37], [-0.006, -0.03, 11.442], [0.008, 5.582, 11.439], [5.539, 0.03, 11.366], [5.562, 5.521, 11.368], [1.826, 4.589, 12.63], [1.844, 10.089, 12.588], [7.415, 4.666, 12.543], [7.377, 10.224, 12.497], [3.687, 0.889, 12.55], [3.72, 6.43, 12.496], [9.271, 0.963, 12.63], [9.255, 6.566, 12.59], [4.613, 3.705, 12.62], [4.638, 9.236, 12.454], [10.189, 3.758, 12.588], [10.117, 9.247, 12.578], [0.911, 1.796, 12.596], [0.981, 7.408, 12.578], [6.484, 1.849, 12.623], [6.458, 7.416, 12.456], [0.013, -0.071, 13.406], [-0.015, 5.619, 13.404], [5.506, -0.057, 13.267], [5.593, 5.6, 13.269], [2.758, 2.697, 13.418], [2.899, 8.26, 13.368], [8.338, 2.853, 13.409], [8.193, 8.394, 13.361], [4.532, 7.652, 14.795], [6.52, 9.004, 14.792], [5.995, 11.441, 15.133], [5.529, 13.879, 15.028], [5.066, 5.236, 15.137], [9.005, 7.967, 15.129], [8.588, 10.341, 14.877], [7.965, 12.688, 15.019], [7.493, 15.116, 15.113], [7.129, 6.467, 14.812], [10.955, 9.535, 15.057], [10.43, 11.928, 15.126], [9.852, 14.182, 15.09], [9.395, 5.446, 14.962], [13.163, 8.667, 15.139], [12.774, 11.178, 14.964], [12.337, 13.545, 15.121], [11.738, 15.796, 15.12], [11.209, 7.09, 15.047], [3.949, 10.159, 14.807], [3.577, 12.622, 15.136], [14.22, 15.052, 15.03], [13.574, 6.29, 14.865], [3.991, 6.188, 17.079], [5.972, 7.551, 16.917], [5.491, 9.963, 17.039], [5.006, 12.418, 17.156], [4.525, 14.855, 17.112], [8.39, 6.609, 17.081], [7.879, 9.023, 17.073], [7.443, 11.399, 17.107], [6.943, 13.813, 17.13], [6.484, 5.162, 17.125], [10.33, 8.112, 17.154], [9.826, 10.491, 17.11], [9.339, 12.884, 17.156], [8.872, 15.305, 17.147], [12.711, 7.149, 17.099], [12.25, 9.588, 17.174], [11.782, 11.98, 17.149], [11.253, 14.381, 17.157], [10.768, 5.698, 17.146], [3.577, 8.576, 17.07], [14.187, 10.992, 17.048], [13.692, 13.441, 17.193], [13.187, 15.845, 17.117], [3.521, 4.742, 19.19], [5.452, 6.19, 19.19], [4.969, 8.603, 19.19], [4.486, 11.016, 19.19], [4.004, 13.43, 19.19], [7.865, 5.224, 19.19], [7.383, 7.638, 19.19], [6.9, 10.051, 19.19], [6.417, 12.464, 19.19], [5.935, 14.878, 19.19], [9.796, 6.672, 19.19], [9.313, 9.086, 19.19], [8.831, 11.499, 19.19], [8.348, 13.912, 19.19], [12.209, 5.707, 19.19], [11.727, 8.12, 19.19], [11.244, 10.534, 19.19], [10.761, 12.947, 19.19], [10.279, 15.36, 19.19], [14.14, 7.155, 19.19], [13.658, 9.568, 19.19], [13.175, 11.982, 19.19], [12.692, 14.395, 19.19], [4.486, 7.316, 21.246], [6.417, 8.764, 21.246], [5.935, 11.177, 21.246], [5.452, 13.591, 21.246], [4.969, 4.902, 21.246], [8.831, 7.798, 21.246], [8.348, 10.212, 21.246], [7.865, 12.625, 21.246], [7.383, 15.039, 21.246], [6.9, 6.35, 21.246], [10.761, 9.246, 21.246], [10.279, 11.66, 21.246], [9.796, 14.073, 21.246], [9.313, 5.385, 21.246], [13.175, 8.281, 21.246], [12.692, 10.694, 21.246], [12.209, 13.108, 21.246], [11.727, 15.521, 21.246], [11.244, 6.833, 21.246], [4.004, 9.729, 21.246], [3.521, 12.142, 21.246], [14.14, 14.556, 21.246], [13.658, 5.868, 21.246]]}, "structure_relaxed_by_DFT": {"cell_angstrom": [[11.102, 0.0, 0.0], [0.0, 11.102, 0.0], [0.0, 0.0, 26.746]], "elements": ["W", "W", "W", "W", "W", "W", "W", "W", "W", "W", "W", "W", "W", "W", "W", "W", "B", "B", "B", "B", "B", "B", "B", "B", "W", "W", "W", "W", "W", "W", "W", "W", "W", "W", "W", "W", "W", "W", "W", "W", "B", "B", "B", "B", "B", "B", "B", "B", "W", "W", "W", "W", "W", "W", "W", "W", "W", "W", "W", "W", "W", "W", "W", "W", "B", "B", "B", "B", "B", "B", "B", "B", "W", "W", "W", "W", "W", "W", "W", "W", "W", "W", "W", "W", "W", "W", "W", "W", "B", "B", "B", "B", "B", "B", "B", "B", "Cu", "Cu", "Cu", "Cu", "Cu", "Cu", "Cu", "Cu", "Cu", "Cu", "Cu", "Cu", "Cu", "Cu", "Cu", "Cu", "Cu", "Cu", "Cu", "Cu", "Cu", "Cu", "Cu", "Cu", "Cu", "Cu", "Cu", "Cu", "Cu", "Cu", "Cu", "Cu", "Cu", "Cu", "Cu", "Cu", "Cu", "Cu", "Cu", "Cu", "Cu", "Cu", "Cu", "Cu", "Cu", "Cu", "Cu", "Cu", "Cu", "Cu", "Cu", "Cu", "Cu", "Cu", "Cu", "Cu", "Cu", "Cu", "Cu", "Cu", "Cu", "Cu", "Cu", "Cu", "Cu", "Cu", "Cu", "Cu", "Cu", "Cu", "Cu", "Cu", "Cu", "Cu", "Cu", "Cu", "Cu", "Cu", "Cu", "Cu", "Cu", "Cu", "Cu", "Cu", "Cu", "Cu", "Cu", "Cu", "Cu", "Cu", "Cu", "Cu"], "positions_angstrom": [[4.522, 1.905, 5.502], [4.522, 7.456, 5.502], [10.073, 1.905, 5.502], [10.073, 7.456, 5.502], [1.036, 3.651, 5.5], [1.036, 9.202, 5.5], [6.587, 3.651, 5.5], [6.587, 9.202, 5.5], [1.902, 1.037, 5.5], [1.902, 6.588, 5.5], [7.453, 1.037, 5.5], [7.453, 6.588, 5.5], [3.643, 4.522, 5.502], [3.643, 10.073, 5.502], [9.194, 4.522, 5.502], [9.194, 10.073, 5.502], [2.777, 2.777, 6.728], [2.777, 8.328, 6.728], [8.328, 2.777, 6.728], [8.328, 8.328, 6.728], [0.0, 0.002, 6.361], [0.0, 5.552, 6.361], [5.551, 0.002, 6.361], [5.551, 5.552, 6.361], [1.798, 4.615, 7.799], [1.798, 10.165, 7.799], [7.349, 4.615, 7.799], [7.349, 10.165, 7.799], [3.756, 0.938, 7.797], [3.756, 6.488, 7.797], [9.306, 0.938, 7.797], [9.306, 6.488, 7.797], [4.614, 3.754, 7.798], [4.614, 9.304, 7.798], [10.165, 3.754, 7.798], [10.165, 9.304, 7.798], [0.937, 1.797, 7.798], [0.937, 7.348, 7.798], [6.488, 1.797, 7.798], [6.488, 7.348, 7.798], [0.0, 0.0, 9.002], [0.0, 5.551, 9.002], [5.551, 0.0, 9.002], [5.551, 5.551, 9.002], [2.775, 2.775, 9.002], [2.775, 8.326, 9.002], [8.326, 2.775, 9.002], [8.326, 8.326, 9.002], [4.591, 1.836, 10.195], [4.606, 7.367, 10.153], [10.139, 1.825, 10.218], [10.154, 7.379, 10.197], [0.961, 3.724, 10.218], [0.946, 9.273, 10.197], [6.508, 3.711, 10.193], [6.492, 9.283, 10.152], [1.817, 0.958, 10.212], [1.826, 6.482, 10.197], [7.375, 0.977, 10.202], [7.396, 6.495, 10.158], [3.724, 4.574, 10.201], [3.703, 10.156, 10.158], [9.283, 4.592, 10.209], [9.275, 10.17, 10.194], [2.771, 2.771, 11.458], [2.793, 8.294, 11.356], [8.328, 2.776, 11.456], [8.307, 8.356, 11.354], [-0.004, -0.026, 11.432], [0.002, 5.576, 11.433], [5.528, 0.026, 11.348], [5.568, 5.522, 11.347], [1.814, 4.576, 12.624], [1.839, 10.078, 12.566], [7.415, 4.656, 12.53], [7.372, 10.22, 12.48], [3.687, 0.895, 12.543], [3.727, 6.429, 12.488], [9.285, 0.974, 12.622], [9.259, 6.574, 12.568], [4.606, 3.714, 12.608], [4.628, 9.233, 12.452], [10.173, 3.752, 12.57], [10.113, 9.259, 12.56], [0.926, 1.796, 12.573], [0.986, 7.393, 12.559], [6.491, 1.834, 12.611], [6.47, 7.414, 12.452], [0.028, -0.068, 13.404], [-0.033, 5.616, 13.398], [5.498, -0.061, 13.258], [5.605, 5.602, 13.257], [2.757, 2.699, 13.419], [2.893, 8.249, 13.35], [8.339, 2.849, 13.414], [8.202, 8.408, 13.346], [4.529, 7.676, 14.784], [6.53, 8.99, 14.774], [6.036, 11.434, 15.107], [5.534, 13.883, 14.991], [5.029, 5.253, 15.105], [9.016, 7.956, 15.093], [8.582, 10.346, 14.846], [7.971, 12.7, 15.006], [7.489, 15.136, 15.078], [7.115, 6.452, 14.802], [10.944, 9.55, 15.026], [10.417, 11.949, 15.089], [9.856, 14.21, 15.072], [9.403, 5.46, 14.933], [13.155, 8.683, 15.096], [12.781, 11.18, 14.93], [12.332, 13.534, 15.083], [11.758, 15.792, 15.084], [11.227, 7.091, 15.014], [3.974, 10.183, 14.798], [3.59, 12.614, 15.098], [14.221, 15.048, 15.005], [13.592, 6.291, 14.851], [3.984, 6.182, 17.049], [5.969, 7.542, 16.897], [5.486, 9.953, 17.005], [5.007, 12.406, 17.114], [4.52, 14.84, 17.072], [8.388, 6.599, 17.043], [7.878, 9.012, 17.033], [7.44, 11.389, 17.085], [6.941, 13.806, 17.084], [6.472, 5.152, 17.082], [10.329, 8.101, 17.118], [9.823, 10.481, 17.068], [9.33, 12.879, 17.117], [8.862, 15.294, 17.109], [12.702, 7.147, 17.063], [12.245, 9.585, 17.129], [11.77, 11.969, 17.102], [11.249, 14.368, 17.118], [10.765, 5.683, 17.103], [3.563, 8.571, 17.035], [14.185, 10.987, 17.02], [13.685, 13.43, 17.143], [13.183, 15.834, 17.082], [3.529, 4.746, 19.14], [5.46, 6.194, 19.14], [4.977, 8.607, 19.14], [4.494, 11.021, 19.14], [4.012, 13.434, 19.14], [7.873, 5.229, 19.14], [7.39, 7.642, 19.14], [6.908, 10.055, 19.14], [6.425, 12.469, 19.14], [5.942, 14.882, 19.14], [9.804, 6.677, 19.14], [9.321, 9.09, 19.14], [8.839, 11.504, 19.14], [8.356, 13.917, 19.14], [12.217, 5.711, 19.14], [11.735, 8.125, 19.14], [11.252, 10.538, 19.14], [10.769, 12.952, 19.14], [10.287, 15.365, 19.14], [14.148, 7.159, 19.14], [13.665, 9.573, 19.14], [13.183, 11.986, 19.14], [12.7, 14.4, 19.14], [4.494, 7.32, 21.195], [6.425, 8.768, 21.195], [5.942, 11.182, 21.195], [5.46, 13.595, 21.195], [4.977, 4.907, 21.195], [8.839, 7.803, 21.195], [8.356, 10.216, 21.195], [7.873, 12.63, 21.195], [7.39, 15.043, 21.195], [6.908, 6.355, 21.195], [10.769, 9.251, 21.195], [10.287, 11.664, 21.195], [9.804, 14.078, 21.195], [9.321, 5.39, 21.195], [13.183, 8.286, 21.195], [12.7, 10.699, 21.195], [12.217, 13.112, 21.195], [11.735, 15.526, 21.195], [11.252, 6.838, 21.195], [4.012, 9.734, 21.195], [3.529, 12.147, 21.195], [14.148, 14.56, 21.195], [13.665, 5.872, 21.195]]}, "run_times": ["search of a film's placings with PET-MAD (188 atoms): 114 s on 16 vCPUs (Intel Xeon).", "r²SCAN+rVV10 relaxation of a slab (188 atoms): 350 s on 60 vCPUs (AMD EPYC).", "r²SCAN+rVV10 relaxation of a slab, 4 runs (92 to 96 atoms): 76 to 772 s each on 16 vCPUs (AMD EPYC, Intel Xeon)."]}